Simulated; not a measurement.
{"formula": "SrSnTe2", "space_group": "P4/mmm", "property": "electric field gradients and quadrupole couplings", "method": {"name": "r²SCAN+rVV10", "program": "dft", "known_error": "In our tests on 74 crystals, 83 quadrupole couplings of various elements lay typically 10% from the measured ones, and within 25% four times in five, though small ones can be far off."}, "notes": ["The gradients are for atoms at rest. Vzz is the tensor's principal value of largest size. A coupling is the size of eQVzz/h, for the isotope's tabulated quadrupole moment Q (Stone, IAEA, INDC(NDS)-0833, 2021). A site's number counts its element's sites in the structure's order.", "Spin–orbit coupling is left out, which can move the gradients at and beside Sn and Te. In our tests it moved some heavy elements' by next to nothing, and Bi's in Bi₂Se₃ by over half.", "The remaining notes are on the crystal's structure and ground state.", "The ground state's two gaps alone don't show whether spin–orbit coupling has inverted the bands.", "Without spin–orbit coupling, a narrow gap in r²SCAN+rVV10 of a compound of Sb, Te, Hg or Tl can be too wide as well as too narrow.", "With spin–orbit coupling a gap in r²SCAN+rVV10 is usually too narrow, unless the bands are inverted, so it needn't be nearer the real one than the gap without."], "structure": {"cell": {"a": 4.605, "c": 6.525}, "sites": [["Sr", "1a", 0, 0, 0], ["Sn", "1d", 0.5, 0.5, 0.5], ["Te", "1b", 0, 0, 0.5], ["Te", "1c", 0.5, 0.5, 0]], "relaxed_in": "r²SCAN+rVV10", "starting_structure": "a calculated one from the Open Quantum Materials Database"}, "values": {"sites": {"Sr": {"Vzz_1e21_V_per_m2": 0.39, "asymmetry": 0.0, "Vzz_axis": "along c (towards a neighbouring Te)", "isotope": "87Sr", "quadrupole_coupling_size_MHz": 2.85, "highest_NQR_line_MHz": 0.474}, "Sn": {"Vzz_1e21_V_per_m2": 1.12, "asymmetry": 0.0}, "Te1": {"Vzz_1e21_V_per_m2": -31.7, "asymmetry": 0.0}, "Te2": {"Vzz_1e21_V_per_m2": 30.2, "asymmetry": 0.0}}}, "ground_state": {"method": "r²SCAN+rVV10", "program": "dft", "energy_above_hull_meV_per_atom": 32, "magnetic_order": "none"}, "run_times": {"this_property": ["r²SCAN+rVV10 single point with electric field gradients (4 atoms, 256 k-points): 8 s on 4 vCPUs (AMD EPYC)."]}}